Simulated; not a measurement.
{"formula": "Sr14CaLa", "space_group": "P4/mmm", "property": "a calculation that gave no result", "of": {"calculation": "a calculation of field gradients", "settings": {"element": "La", "spin_orbit": false}}, "method": {"name": "a calculation of field gradients, for the crystal as relaxed in r²SCAN", "program": "dft"}, "notes": ["The remaining notes are on the crystal's structure and ground state.", "r²SCAN can give a metal moments that are too large, or that the real one lacks, and can choose the wrong order."], "caution": "The crystal's structure or ground state is in some doubt; see the notes after the results.", "structure": {"cell": {"a": 8.536, "c": 12.057}, "sites": [["Sr", "1a", 0, 0, 0], ["Sr", "1c", 0.5, 0.5, 0], ["Sr", "2e", 0, 0.5, 0.5], ["Sr", "2f", 0, 0.5, 0], ["Sr", "8r", 0.2526, 0.2526, 0.2593], ["Ca", "1b", 0, 0, 0.5], ["La", "1d", 0.5, 0.5, 0.5]], "relaxed_in": "r²SCAN", "starting_structure": "a calculated one from the Alexandria database"}, "ground_state": {"method": "r²SCAN", "program": "dft", "energy_above_hull_meV_per_atom": 39, "magnetic_order": "ferromagnetic", "kind_of_order_is_decided_in_this_method": false}, "notes_on_the_results": {"notes": ["The electrons settled in another state when they were calculated again.", "The remaining notes are on the crystal's structure and ground state.", "The magnetic order is undecided, since the states that were compared may fill their orbitals differently."]}, "run_times": {"this_calculation": ["r²SCAN single point with electric field gradients, 4 runs (16 atoms, spin-polarised): from 44 s (96 k-points) to 20 min (216 k-points) on 16 vCPUs, summing to 27 min."]}}